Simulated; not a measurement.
{"film": "Rh", "face": "Rh(111)", "precursor": "RhCl3", "co_reactants": ["Zn(C2H5)2"], "about": "A calculated cycle of thermal atomic layer deposition (ALD), in growth on one face of the film itself, so it says nothing of nucleation on another material. Its values are calculated, and use a measurement only where they say so. The precursor and the process may never have been tried, and volatility wasn't calculated. * marks an adsorbed species, (g) a gas and (s) a solid. Formulas show which atoms are joined, and no multiple bonds.", "caveat": "In rev-vdW-DF2's tests of this slab with Cl, CO and an adatom, a finer k-mesh than the energies' moved an energy of adsorption by up to 0.01 eV (0.6%), a wider cell (where the site was the same) by 0.04 eV (2.1%), and more held layers by 0.06 eV (3.0%), where the percentages are of those energies' mean size. The clean slab has no moment in rev-vdW-DF2, but r²SCAN+rVV10 has a magnetic state that is 3 meV an atom lower, which isn't used.", "series": ["Thermal ALD on Rh(111) with Zn(C2H5)2, in which the metal's precursor changes", "Thermal ALD on Rh(111) from RhCl3, in which the co-reactant changes", "Thermal ALD from RhCl3 and Zn(C2H5)2, in which the film or its face changes"], "conditions": "RhCl3 at 10 Pa for 2 s, then Zn(C2H5)2 at 100 Pa for 10 s, each followed by 5 s in vacuum. Single RhCl3 units are in equilibrium with larger molecules, which are taken to land as such units with no barrier.", "method": {"slab": "The slab was cut from the crystal at rev-vdW-DF2's lattice (a = 3.811 Å), and is 6.6 Å thick, with its lowest 50% of atoms held.", "dft": "Plane-wave PAW DFT in our DFT code. Each adsorbed fragment and each step was calculated alone on a slab about 11 to 14 Å wide. Learned potentials proposed poses and paths, and rev-vdW-DF2 gave the structures and the adsorbates' harmonic vibrations. r²SCAN+rVV10, optB88-vdW and RPBE are single points on those. optB88-vdW is close kin to rev-vdW-DF2, so their agreement shows little. RPBE has no dispersion, and can leave a molecule unbound on those structures, which acts as a false barrier to its landing, so its kinetics means little for bulky precursors.", "network": "The steps were listed by rule: the loss of each ligand, the scissions of small fragments, chosen transfers of H and of ligands, and the ways to volatile products. A step outside that list may be faster. A metal complex or silane that any of our cycles doses is taken only in the pose in which it lands, even where a step makes it on the face. Some have a form that is lower by 0.2 to about 2 eV, so such a step can be far too slow. No step here joins C* to C2*, which can matter. The co-reactant by itself runs on all this cycle's steps, which depend on the precursor's ligands, so its own deposit, and whether growth counts as self-limited, can differ greatly between cycles on one face.", "rates": "Harmonic transition-state theory, on the adsorbates' own modes less a saddle's lowest, with those under 50 cm⁻¹ raised to that, and ideal gases with their full entropy. There's no tunnelling, and equivalent paths count once. Diffusion and a molecule's landing in its adsorbed state are assumed to have no barrier. An atom joins or leaves a solid, with no barrier, as a bare adatom. On a flat face a lone one usually lies well above the solid, so the last ligand may leave more easily at a real step or island. A metal atom can also do so with one of the face's O, as at a kink, and in a further run with one halogen. Either can give etching, which may or may not be real. Where DFT's layers of a compound film's own elements, or of Al or Zn, gather into islands, atoms also pass straight between those and the solids, which can speed etching as well as growth, though a step's values are a lone adatom's. Other atoms first have to leave theirs.", "simulation": "Our own mean-field rate equations, with 15 sites a nm² and nothing fitted to measurements, ran from the clean face for up to 100 cycles. Residues can go on building up for thousands, so even a growth that isn't marked as still changing may later fall, or stop. By-products never return, one with a metal, Si or B but no C or H leaves no faster than its vapour pressure in that functional allows (where it isn't also a reactant, and the calculated solids and 100 Pa of O2 can make it up; RPBE's is often many powers of ten above the others', and can give false etching), and the face keeps its structure. In a cycle, residues stay on top and block the face, and a solid that their chemical potentials favour is only noted. The precursor was also run by itself, on the steps that all its cycles on this face share, and once more with its metal's carbides, nitrides, oxides and phosphides free to grow and one atomic layer of the film within reach. Any carbon of its own can also become graphite, with no barrier, in a third such run, and in no other. In those three its own O, and its N except on a nitride, are crowded as its other fragments are. No other solid has a surface of its own, so the model can miss the growth of an oxide that ends a real window. The cycles ended sooner only where they repeated exactly, or were very slow to integrate. Any others are marked as still changing if their deposit varied by over 5% plus 0.005 atoms a nm² in the last 30, unless they swing. A swing's mean can depend on the time steps. Bare foreign adatoms that are under 1e-20 a site name no solid, unless the face also holds islands of them, or bare carbon chains.", "crowding": "A fragment's binding weakens as in DFT's layers of it, or of one with the same two or more atoms other than H, and steeply beyond the densest, which a small cell can make too sharp for a large ligand. Any other, and NH3, is raised by the layer's spreading pressure times its van der Waals footprint, and if it's volatile by at most its binding. Any attraction in DFT's layers is left out, unless single atoms gather into islands. A gas with a calculated vapour pressure counts as volatile above 1e-4 Pa, a sharp switch that can itself start or stop the growth. Only this cycle's own layers lend their curves, so another cycle on this face may crowd the same fragment differently. A molecule that may lie on top of the layer takes almost no room, so one that evaporates slowly can pile up past a layer. A metal complex's saddle is raised as its reactants are, and any other by the mean of its two sides. There are no hydrogen bonds between unlike species, so NH3 and H2O are hindered too much. In 5678 of our rev-vdW-DF2 calculations of a fragment or a saddle in a layer of another, made after this rule was chosen, the mean rise was 0.52 eV, and 0.80 eV by this rule, whose mean error was 0.50 eV (77% of the rises' mean size). 40% of those layers were of O, CO, Cl or F, and 75% on pure metals. A full layer can jam, since a step's products need their whole size in it, which can give a false lack of growth. Growth can be very sensitive to those sizes: making one residue 7% smaller cut one cycle's a hundredfold, and giving fragments that differ only in H their own sizes, in place of one, moved some onsets by over 200 K, in several functionals alike. The model also assumes that H crowds only H, that bare metal atoms crowd only each other, that a co-reactant's own O, N, halogen, Si, B, Al or Zn species crowd only each other (but for O beside a halide or oxide precursor), and that all the rest crowd each other. In DFT's layers those groups do crowd each other. The assumption stands in for a real layer's defects and for reactions on top of it, so the groups' amounts can add up to more than a real face holds. One further run has a single group."}, "checks_against_measurements": ["This model missed our pass mark against published processes (70% of each outcome right, and temperatures within 50 K, better than guessing their median and 75% in order). So did an earlier version, whose cases guided its changes. It ran at its own doses, on flat faces, and is fitted to no case, but wasn't built blind to any. Growth counted, self-limited or not, at any temperature that the paper tried, unless one foreign solid stayed favoured. The figures are rev-vdW-DF2's. Its new cases are too few for a pass. Of 6 processes that grew the metal, it grew it in 3, but all of those are just old cases with one more dose. In 6 that grew an oxide or a nitride, it grew no metal, but nothing else either. For 7 precursors, its temperatures of decomposition were a mean 219 K from the published ones (42% of the absolute temperature; +162 K with its sign), or 120 K (23%; +40 K) if their carbon can become graphite, against 85 K for guessing their median. Many of the published ones are only upper bounds, and one is disputed. On the old cases, which are no test of the changes, it grew the metal in 19 of the 24 that did (RPBE in 4, and rev-vdW-DF2 in 2 if every adsorbate crowds every other), and wrongly in 3 of the 11 that didn't. It was off by 78 K (16%; +58 K) in 18 lowest reported temperatures of growth, against 47 K for guessing, and by 267 K (50%; +255 K) in 8 of decomposition, or 126 K (24%; +37 K) with graphite, against 86 K. Temperatures outside 50 to 650 °C count as those ends, and without graphite 9 of the 15 precursors didn't decompose below 650 °C. Most of the processes that grew the metal burn the ligands of Ru, Rh or Ir, and none confirms the model's growth from a chloride, or of a silicide or an aluminide.", "Against the tabulated enthalpies of 26 whole reactions of 12 precursors (halides, carbonyls and RuO₄), for each molecule of precursor, the mean absolute error was 1.57 eV (47% of the mean size) in rev-vdW-DF2, 1.59 (47%) in r²SCAN+rVV10, 1.94 (57%) in optB88-vdW and 1.76 (52%) in RPBE. Every one was too far uphill in every method, so the methods' spread doesn't show this error. VASP repeated three of them in all but RPBE, and was a further 0.05 to 0.36 eV uphill (2% to 13% of the error). In rev-vdW-DF2, 93 differences between them of over 0.3 eV (5.1 on average) were 15% off, and 95% had the right sign. So rev-vdW-DF2 missed our pass mark (0.5 eV and 15%). For 3 that burn two precursors' ligands, the mean absolute error was 5.53 eV (8.9% of the mean size) in rev-vdW-DF2, 4.46 (7.1%) in r²SCAN+rVV10, 5.67 (9.1%) in optB88-vdW and 4.88 (7.8%) in RPBE. So rev-vdW-DF2 missed our pass mark (the same).", "Against 15 barriers of small molecules on Ru, Rh, Ir and NiAl, derived from measurements (three are those of functionals that match molecular beams, one of them RPBE), the mean absolute error was 0.41 eV (46% of the mean size) in rev-vdW-DF2, 0.50 (55%) in r²SCAN+rVV10, 0.35 (39%) in optB88-vdW and 0.16 (18%) in RPBE. On average rev-vdW-DF2 put the 7 from the gas 0.56 eV (77%) too low, the 5 splittings on the surface 0.29 eV (31%) too low and the 3 recombinations 0.28 eV (22%) too high. In rev-vdW-DF2, 29 differences between them of over 0.2 eV (0.87 on average) were 58% off, and 86% had the right sign. So rev-vdW-DF2 missed our pass mark (0.2 eV and 25%, with differences under 50% off and 85% right in sign). RPBE met it. Trends between faces are barely tested. No measured case had a halogen, a precursor or a large ligand, or was on Mo or a silicide.", "Against 9 binding energies of H, O and small molecules on Ru, Rh and Ir, derived from measurements, the mean absolute error was 0.33 eV (29% of the mean size) in rev-vdW-DF2, 0.49 (43%) in r²SCAN+rVV10, 0.33 (29%) in optB88-vdW and 0.29 (25%) in RPBE. In rev-vdW-DF2, all of them were too strong. RPBE's error is mostly that of NH₃ and two alkanes, which it binds too weakly or not at all. In rev-vdW-DF2, 7 differences between them of over 0.2 eV (0.61 on average) were 25% off, and 100% had the right sign. So rev-vdW-DF2 missed our pass mark (0.2 eV and 25%, with differences under 50% off and 85% right in sign). Trends between faces are barely tested. No measured case had a halogen, a precursor or a large ligand, or was on Mo or a compound."], "this_network": {"fragments": 34, "steps": {"with a saddle": 40, "with no saddle on their lowest proposed path": 2, "with an estimated top": 5, "dropped, since a fragment of theirs falls apart by itself": 7}, "layers": 9}, "how_steps_are_given": "Each functional's list is the reaction energy and the barrier (electronic, in eV), and log10 of the rate constant per second at 200, 300 and 400 °C. All are for the bare face, and count from reactants that lie apart, so crowding changes them. A rate is the constant times each reactant's coverage, and a landing's is for one site at its dose's pressure. The bonds and the prefactor are rev-vdW-DF2's, and the prefactor goes with the electronic barrier at 300 °C. The lists of fastest steps rank only scissions, chosen transfers and desorption, and not additions or most other reverse steps, which may be faster.", "cycle": {"simulation": "rev-vdW-DF2's at 225 °C", "outcome": "self-limited growth", "its last cycle's balance for each Rh atom, to two figures, without traces but with side reactions, which an endless supply of gas can make huge": "130 Zn(C2H5)2(g) + 0.51 [RhCl3]2(g) → Rh(s) + 0.86 Zn(C2H5)Cl(g) + 1.1 ZnCl2(g) + 130 Zn(g) + 160 C2H4(g) + 95 C2H6(g) + 7.3 C2H2(g) + 44 H2(g)", "doubt": "For its gases to leave at 225 °C, the model's crowding has to weaken their binding: C2H2's by at least 1.0 eV. On a real face they may stay, or react in another way.", "route": "One closed route along that cycle's net flows, for one unit of Rh. Others run beside it, so its net reaction needn't be the balance.", "net": {"reaction": "3/2 Zn(C2H5)2(g) + 1/2 [RhCl3]2(g) → Rh(s) + 3/2 ZnCl2(g) + 3/2 C2H4(g) + 3/2 C2H6(g)", "electronic energy, and free energy at 200, 300 and 400 °C with each gas at 1 bar, in eV": {"rev-vdW-DF2": [-3.9, -5.4, -5.69, -5.97], "r²SCAN+rVV10": [-3.92, -5.42, -5.71, -5.99], "optB88-vdW": [-3.83, -5.32, -5.61, -5.9], "RPBE": [-3.96, -5.46, -5.75, -6.03]}, "agreement": "The functionals agree on the sign at 300 °C, where they differ by up to 0.14 eV, or 2% of its mean size.", "by_other_methods": {"about": "Enthalpy at 298 K, partly from measurement. The gases and the solid's free atoms are in each method, in Gaussians, with rev-vdW-DF2's vibrations. The atoms condense by their elements' measured enthalpies of sublimation (CRC Handbook, 2000), and a compound forms from its elements in rev-vdW-DF2. It has no spin–orbit coupling, whose lowering of a heavy atom would put deposition further downhill. No rate or simulation uses it. Against the tabulated enthalpies of 12 reductions of gaseous halides and oxides by H₂, the mean absolute error was 0.46 eV (20% of the mean size) in ωB97M-V, 0.55 (23%) in ωB97M(2) and 0.35 (15%) in CCSD(T). So ωB97M-V missed our pass mark (0.5 eV and 15%). On the 26 reactions by which the slabs' methods were checked, the mean absolute error was 0.72 eV (21% of the mean size) in ωB97M-V, 0.85 (25%) in ωB97M(2) and 0.32 (9.4%) in CCSD(T). On the 3 that burn ligands, the mean absolute error was 1.68 eV (2.7% of the mean size) in ωB97M-V, 1.68 (2.7%) in ωB97M(2) and 0.32 (2.1%) in CCSD(T) (on the 1 that gave a value). No scored case had Rh or Ir.", "enthalpy_at_25_°C_eV": {"CCSD(T)": -4.75, "ωB97M-V": -5.04, "ωB97M(2)": -4.62}}}, "doses": [{"dose": "RhCl3", "sum": "1/2 [RhCl3]2(g) + 3/2 Zn* → Rh(s) + 3/2 ZnCl2(g)", "steps": [{"step": "[RhCl3]2(g) → 2 RhCl3*", "times": "1/2", "rev-vdW-DF2": [-7.93, 0.0, 3.6, 3.5, 3.3], "r²SCAN+rVV10": [-8.68, 0.0, 3.6, 3.5, 3.4], "optB88-vdW": [-7.87, 0.0, 3.6, 3.5, 3.3], "RPBE": [-4.94, 0.0, 2.7, 0.6, -0.9]}, {"step": "RhCl3* + Zn* → RhCl2* + ZnCl*", "times": "3/2", "rev-vdW-DF2": [-0.08, 0.08, 11.6, 11.8, 11.9], "r²SCAN+rVV10": [-0.19, 0.05, 12.0, 12.1, 12.2], "optB88-vdW": [-0.09, 0.07, 11.8, 11.9, 12.0], "RPBE": [-0.55, 0.11, 11.3, 11.5, 11.7], "bonds_at_the_saddle": "Rh–Cl 2.95 Å, Cl–Zn 2.92 Å", "log10_prefactor": 12.5}, {"step": "RhCl2* → RhCl* + Cl*", "rev-vdW-DF2": [0.17, 0.32, 9.2, 9.8, 10.2], "r²SCAN+rVV10": [0.16, 0.32, 9.2, 9.8, 10.2], "optB88-vdW": [0.18, 0.31, 9.3, 9.9, 10.3], "RPBE": [0.17, 0.29, 9.5, 10.1, 10.5], "bonds_at_the_saddle": "Rh–Cl 3.07 Å", "log10_prefactor": 12.6}, {"step": "RhCl* → Rh* + Cl*", "rev-vdW-DF2": [-0.02, 0.23, 10.1, 10.5, 10.8], "r²SCAN+rVV10": [-0.03, 0.24, 10.0, 10.4, 10.8], "optB88-vdW": [0.03, 0.26, 9.7, 10.2, 10.6], "RPBE": [0.07, 0.32, 9.2, 9.7, 10.2], "bonds_at_the_saddle": "Rh–Cl 2.86 Å", "log10_prefactor": 12.5}, {"step": "RhCl2* + Cl* → RhCl3*, with no saddle by assumption", "times": "1/2", "note": "Many starts of RhCl3* fell apart as they relaxed on the learned potential PET-MAD, so the simulation lets it split and rejoin with no saddle, beside any path that has one. DFT didn't test that.", "reaction_energy_eV": {"rev-vdW-DF2": 0.32, "r²SCAN+rVV10": 0.42, "optB88-vdW": 0.25, "RPBE": 0.26}}, {"step": "ZnCl* + Cl* → ZnCl2*", "times": "3/2", "rev-vdW-DF2": [0.35, 0.47, 7.3, 8.2, 8.8], "r²SCAN+rVV10": [0.31, 0.47, 7.3, 8.2, 8.8], "optB88-vdW": [0.29, 0.42, 7.8, 8.6, 9.2], "RPBE": [0.49, 0.74, 4.5, 5.9, 6.8], "bonds_at_the_saddle": "Zn–Cl 2.48 Å", "log10_prefactor": 12.3}, {"step": "ZnCl2* → ZnCl2(g)", "times": "3/2", "rev-vdW-DF2": [1.86, 1.86, -3.7, -0.4, 1.9], "r²SCAN+rVV10": [2.27, 2.27, -8.1, -4.0, -1.2], "optB88-vdW": [1.9, 1.9, -4.2, -0.8, 1.6], "RPBE": [0.72, 0.72, 8.4, 9.6, 10.4], "log10_prefactor": 15.9}, {"step": "Rh* → Rh(s)", "reaction_energy_eV": {"rev-vdW-DF2": -1.55, "r²SCAN+rVV10": -1.62, "optB88-vdW": -1.47, "RPBE": -1.36}}]}, {"dose": "Zn(C2H5)2", "sum": "3/2 Zn(C2H5)2(g) → 3/2 Zn* + 3/2 C2H4(g) + 3/2 C2H6(g)", "steps": [{"step": "Zn(C2H5)2(g) → Zn(C2H5)* + C2H5*", "times": "3/2", "note": "No minimum was found for Zn(C2H5)2*, whose pieces stand for it.", "rev-vdW-DF2": [-2.29, 0.0, 4.9, 4.8, 4.8], "r²SCAN+rVV10": [-2.63, 0.0, 4.9, 4.8, 4.8], "optB88-vdW": [-2.35, 0.0, 4.9, 4.8, 4.8], "RPBE": [-1.11, 0.0, 4.9, 4.8, 4.8]}, {"step": "Zn(C2H5)* → Zn* + C2H5*", "times": "3/2", "rev-vdW-DF2": [-0.15, 0.45, 7.5, 8.3, 8.9], "r²SCAN+rVV10": [-0.15, 0.36, 8.6, 9.2, 9.6], "optB88-vdW": [-0.14, 0.49, 7.1, 8.0, 8.6], "RPBE": [0.35, 0.85, 3.3, 4.8, 5.9], "bonds_at_the_saddle": "Zn–C 2.10 Å", "log10_prefactor": 12.3}, {"step": "C2H5* → C2H4* + H*", "times": "3/2", "rev-vdW-DF2": [-0.37, 0.36, 9.6, 10.1, 10.5], "r²SCAN+rVV10": [-0.46, 0.32, 10.0, 10.4, 10.8], "optB88-vdW": [-0.28, 0.48, 8.4, 9.1, 9.6], "RPBE": [-0.21, 0.51, 8.0, 8.8, 9.4], "bonds_at_the_saddle": "C–H 1.33 Å", "log10_prefactor": 13.3}, {"step": "C2H5* + H* → C2H6*", "times": "3/2", "rev-vdW-DF2": [0.0, 0.57, 7.1, 8.2, 9.0], "r²SCAN+rVV10": [0.09, 0.63, 6.4, 7.7, 8.5], "optB88-vdW": [-0.08, 0.59, 6.9, 8.0, 8.8], "RPBE": [-0.33, 0.52, 7.6, 8.6, 9.3], "bonds_at_the_saddle": "C–H 1.55 Å", "log10_prefactor": 13.2}, {"step": "C2H4* → C2H4(g)", "times": "3/2", "rev-vdW-DF2": [1.26, 1.26, 3.3, 5.4, 6.9], "r²SCAN+rVV10": [1.49, 1.49, 0.7, 3.3, 5.1], "optB88-vdW": [1.23, 1.23, 3.6, 5.7, 7.2], "RPBE": [0.51, 0.51, 11.2, 12.0, 12.5], "log10_prefactor": 16.5}, {"step": "C2H6* → C2H6(g)", "times": "3/2", "rev-vdW-DF2": [0.29, 0.29, 11.2, 11.6, 11.9], "r²SCAN+rVV10": [0.4, 0.4, 10.1, 10.7, 11.1], "optB88-vdW": [0.35, 0.35, 10.6, 11.1, 11.5], "RPBE": [-0.22, 0.0, 13.0, 13.1, 13.1], "log10_prefactor": 14.2}]}]}, "competing_reactions": {"fastest_steps_of_each_reactant_and_ligand": {"RhCl3*": [{"step": "RhCl3* → RhCl2* + Cl*, with no saddle by assumption", "note": "Many starts of RhCl3* fell apart as they relaxed on the learned potential PET-MAD, so the simulation lets it split and rejoin with no saddle, beside any path that has one. DFT didn't test that.", "reaction_energy_eV": {"rev-vdW-DF2": -0.32, "r²SCAN+rVV10": -0.42, "optB88-vdW": -0.25, "RPBE": -0.26}}, {"step": "RhCl3* + Zn(C2H5)* → Zn(C2H5)* + RhCl2* + Cl*", "note": "Its top isn't a converged saddle, but is held where a learned potential's was. No minimum was found for Zn(C2H5)Cl*, whose pieces stand for it.", "rev-vdW-DF2": [-0.32, 0.02, 12.0, 12.0, 12.1], "r²SCAN+rVV10": [-0.42, 0.0, 12.2, 12.3, 12.3], "optB88-vdW": [-0.25, 0.0, 12.2, 12.3, 12.3], "RPBE": [-0.26, 0.11, 11.0, 11.3, 11.4], "log10_prefactor": 12.3}, {"step": "RhCl3* + Zn* → RhCl2* + ZnCl*", "values": "as above"}, {"step": "RhCl3* → RhCl3(g)", "rev-vdW-DF2": [4.92, 4.92, -34.0, -25.0, -18.8], "r²SCAN+rVV10": [5.32, 5.32, -38.2, -28.5, -21.7], "optB88-vdW": [4.88, 4.88, -33.6, -24.7, -18.5], "RPBE": [3.1, 3.1, -14.5, -9.0, -5.1], "log10_prefactor": 18.2}], "C2H5*": [{"step": "C2H5* → CH3CH* + H*", "rev-vdW-DF2": [-0.36, 0.3, 10.5, 10.8, 11.1], "r²SCAN+rVV10": [-0.46, 0.25, 11.0, 11.2, 11.4], "optB88-vdW": [-0.18, 0.41, 9.3, 9.9, 10.3], "RPBE": [-0.21, 0.45, 8.9, 9.5, 10.0], "bonds_at_the_saddle": "C–H 1.58 Å", "log10_prefactor": 13.5}, {"step": "C2H5* → C2H4* + H*", "values": "as above"}, {"step": "C2H5* → CH2* + CH3*", "rev-vdW-DF2": [0.04, 0.98, 3.4, 5.0, 6.2], "r²SCAN+rVV10": [-0.12, 0.97, 3.5, 5.2, 6.3], "optB88-vdW": [0.26, 1.12, 1.9, 3.8, 5.1], "RPBE": [0.4, 1.2, 1.0, 3.1, 4.5], "bonds_at_the_saddle": "C–C 1.99 Å", "log10_prefactor": 13.6}]}, "the_precursor_alone": {"about": "One dose and purge of the precursor on the clean face at 400 °C, in rev-vdW-DF2's simulation.", "gases_given_off_less_taken_up_per_nm2": {"Cl2(g)": 120, "[RhCl3]2(g)": -34, "RhCl3(g)": -18, "Cl(g)": 0.0066}, "left_on_each_nm2": {"Cl*": 7.1}, "doubt": "For its gases to leave at 400 °C, the model's crowding has to weaken their binding: Cl2's by at least 2.1 eV. On a real face they may stay, or react in another way.", "one_of_its_routes": "[RhCl3]2(g) → 2 Rh(s) + 3 Cl2(g)", "steps": [{"step": "[RhCl3]2(g) → 2 RhCl3*", "values": "as above"}, {"step": "RhCl3* → RhCl2* + Cl*, with no saddle by assumption", "times": "2", "values": "as above"}, {"step": "RhCl2* → RhCl* + Cl*", "times": "2", "values": "as above"}, {"step": "RhCl* → Rh* + Cl*", "times": "2", "values": "as above"}, {"step": "2 Cl* → Cl2(g)", "times": "3", "note": "No minimum was found for Cl2*, whose pieces stand for it.", "rev-vdW-DF2": [4.38, 4.38, -30.0, -22.0, -16.4], "r²SCAN+rVV10": [5.01, 5.01, -36.7, -27.6, -21.2], "optB88-vdW": [4.31, 4.31, -29.2, -21.4, -15.9], "RPBE": [3.31, 3.31, -18.7, -12.7, -8.5], "log10_prefactor": 16.4}, {"step": "Rh* → Rh(s)", "times": "2", "values": "as above"}]}, "by_thermodynamics": {"about": "Each reactant's most favourable overall reaction by itself or with the film, whatever its rate, among the calculated solids and this network's gases, by rev-vdW-DF2's free energy at 300 °C.", "RhCl3": "none", "Zn(C2H5)2": {"reaction": "Rh(s) + Zn(C2H5)2(g) → RhZn(s) + 3/2 C(s) + 5/2 CH4(g)", "electronic energy, and free energy at 200, 300 and 400 °C with each gas at 1 bar, in eV": {"rev-vdW-DF2": [-3.01, -3.75, -3.89, -4.02], "r²SCAN+rVV10": [-3.35, -4.09, -4.23, -4.36], "optB88-vdW": [-3.02, -3.77, -3.9, -4.03], "RPBE": [-2.58, -3.32, -3.46, -3.59]}, "agreement": "The functionals agree on the sign at 300 °C, where they differ by up to 0.77 eV, or 20% of its mean size."}}, "decomposition_in_the_gas": {"method": "Single points in Gaussian bases in our DFT code, on PBE0-D3(BJ) structures, for the single steps that a search with the learned potential OrbMol-v2 found likeliest. Saddles have transition-state theory's rates, and bonds that break without one a ceiling, from rejoining at every collision. The rates are for 10 Pa of the vapour in 100 Pa of N2, and are forward ones alone, so less is lost where the products rejoin. Surfaces, chains and routes of several steps aren't counted, and can be far faster. Against 5 measured rates of silanes' and aluminium alkyls' eliminations at high pressure, the rates were off by a mean factor of 18.1 in ωB97M-V, 19.8 in PBE0-D3(BJ) and 86.0 in r²SCAN-D4. As free-energy barriers, in ωB97M-V, 8 differences between them of over 0.2 eV (0.68 on average) were 29% off, and 100% had the right sign. So ωB97M-V missed our pass mark (tenfold, with differences under 50% off and 85% right in sign). No transition metal's rate was checked, nor the slowing at low pressure. These rates aren't in the simulation.", "RhCl3": {"fastest_at_400_°C": "RhCl3 → RhCl2 + Cl", "doubts": ["These are the rates of the route through single RhCl3 alone, and neither the vapour's rate nor a ceiling on it: at 300 °C it's mostly oligomers, which may decompose far faster by themselves.", "Some of these results are doubtful; see the notes after them."], "log10 of the calculated channels' forward rate per second at 200, 300 and 400 °C": {"ωB97M-V": [-12.2, -7.0, -3.5], "PBE0-D3(BJ)": [-12.3, -7.2, -3.6], "r²SCAN-D4": [-15.4, -9.7, -5.8], "ωB97M(2)": [-15.4, -9.7, -5.7], "CCSD(T)": [-13.5, -8.1, -4.4]}, "notes_on_the_results": {"doubts": ["The splitting of Rh2Cl6 isn't counted as decomposition. In ωB97M-V, under 0.1% of the formula units in 10 Pa are single RhCl3 at 100 °C, and 17.1% at 400 °C. The total lacks their reactions with each other, and the oligomers' own channels.", "The fastest channel, RhCl3 → RhCl2 + Cl, needs a change of spin, so its real rate may be lower by many powers of ten."]}}, "Zn(C2H5)2": {"fastest_at_400_°C": "Zn(C2H5)2 → Zn(C2H5) + C2H5", "doubts": ["The total lacks Zn(C2H5)2 → Zn(CH3CH) + C2H6, which has no rate but may be faster."], "log10 of a ceiling on the calculated channels' forward rate per second at 200, 300 and 400 °C": {"ωB97M-V": [-8.5, -4.7, -1.7], "PBE0-D3(BJ)": [-8.0, -4.0, -0.7], "r²SCAN-D4": [-6.4, -2.9, 0.0], "ωB97M(2)": [-8.7, -5.0, -2.1], "CCSD(T)": [-8.4, -4.7, -2.1]}}}}, "simulated_growth": {"about": "Simulated every 25 °C. Growth is the metal's atoms a nm² in the last cycle, and counts from 0.15. It's unlimited, as in chemical vapour deposition, if it's over 30 or if a dose of the precursor by itself still deposits over a quarter as much after 200 to 1,900 s of it, on the shared steps, which lack any traps or routes that this cycle's add. That deposit may then still be changing, by tenfold or more. What one reactant deposits otherwise is named at about that share, and etching is a net loss of the metal. Such rates assume an endless supply of gas. Self-limited growth needn't be saturated, since the cycle may clear the residues that stop a reactant by itself. A window is where growth is self-limited, the metal's share of the deposit is within 9 at.% of the film's, the precursor doesn't go on depositing with its residues, and no foreign solid is named. One is named only if it's favoured at the end of every dose (in unlimited growth, of the precursor's), among the elements and the incomplete set of compounds, nearly all binary, that were calculated. The face also has to hold over one atom a nm² of each of its foreign elements, even if only in whole ligands, so a solid may be favoured within a window too. Of several, the one that gains most for each of its atoms is named, though another may be more stable. Where the cycles swing, and no solid passes that test in all of them, one that passes it in over half of them is named. All four functionals put every checked deposition from a halide, a carbonyl or RuO4 too far uphill, by about half of its enthalpy's mean size, so a lack of growth, or etching, may be false even where they agree.", "doubt": "Zn or ZnCl2 leaves as fast as its vapour pressure in the model allows at 125 to 650 °C in r²SCAN+rVV10. That rate is an upper bound, and the pressure can be several powers of ten off, so any etching, onset or end of growth there is unsure. In rev-vdW-DF2, if it is as volatile as RhI3, RhCl3's dose is over 10,000 times its vapour pressure at 50 to 575 °C, so it would probably just condense there. The model doesn't let it, so any growth there may be false. At 75 °C in rev-vdW-DF2; 100 °C in r²SCAN+rVV10 the cycles don't settle, but swing, and their mean is given. Such swings need the model's uniform layer, and may not be real. Near or below the simulated amounts of CHC*, DFT's layers rebuild the face or react, so their saturation is unsure, and a real face may go on reacting. Whether rev-vdW-DF2 has a window rests on which adsorbates are assumed to crowd each other.", "rev-vdW-DF2": {"outcomes": {"50 to 100 °C": "no growth of Rh, with solid C favoured", "125 to 175 °C": "self-limited growth, with solid C favoured", "200 to 225 °C": "self-limited growth", "250 to 300 °C": "self-limited growth, with solid C favoured", "325 to 650 °C": "unlimited growth, with solid C favoured"}, "°C": [100, 150, 200, 250, 300, 350, 400], "Rh in a cycle": [0.022, 0.96, 15, 13, 12, 13, 41], "Rh from the precursor alone": [0, 0, 0.014, 0.25, 1.9, 11, 83], "where_the_layer_swings_from_cycle_to_cycle_so_that_the_last_ones'_mean_is_given": "75 °C", "at_100_°C_where_the_cycles_give_no_growth": {"left_on_each_nm2": {"Zn*": 16, "CH3C*": 8.0, "Zn(C2H5)*": 3.2, "ZnCl*": 1.4}}}, "r²SCAN+rVV10": {"outcomes": {"50 to 100 °C": "no growth of Rh, with solid C favoured", "125 °C": "the cycles deposit an excess of the co-reactant's metal, with solid C favoured; the co-reactant by itself, from the clean face, goes on depositing its own metal", "150 °C": "growth, off the film's composition, with solid C favoured; the co-reactant by itself, from the clean face, goes on depositing its own metal", "175 to 200 °C": "the cycles deposit an excess of the co-reactant's metal, off the film's composition, with solid C favoured; the co-reactant by itself, from the clean face, goes on depositing its own metal", "225 °C": "the cycles deposit an excess of the co-reactant's metal, off the film's composition, with solid RhZn favoured; the co-reactant by itself, from the clean face, goes on depositing its own metal", "250 °C": "the cycles deposit an excess of the co-reactant's metal, off the film's composition; the co-reactant by itself, from the clean face, goes on depositing its own metal", "275 to 400 °C": "the cycles deposit an excess of the co-reactant's metal, off the film's composition, with solid C favoured; the co-reactant by itself, from the clean face, goes on depositing its own metal", "425 to 625 °C": "unlimited growth, off the film's composition, with solid C favoured; the co-reactant by itself, from the clean face, goes on depositing its own metal", "650 °C": "unlimited growth, with solid C favoured"}, "°C": [100, 150, 200, 250, 300, 350, 400], "Rh in a cycle": [0.017, 0.66, 4.8, 25, 22, 21, 22], "Zn in a cycle": [0.013, 14, 54, 620, 5100, 31000, 140000], "Rh from the precursor alone": [0, 0, 0, 0.013, 0.33, 1.6, 4.5], "atoms from Zn(C2H5)2 alone, in one dose after a long exposure of the clean face": [0.053, 2.6, 52, 630, 5200, 31000, 140000], "still_changing_in_the_last_cycle": "125 °C", "where_the_layer_swings_from_cycle_to_cycle_so_that_the_last_ones'_mean_is_given": "100 °C", "at_100_°C_where_the_cycles_give_no_growth": {"left_on_each_nm2": {"Zn*": 16, "CH3C*": 7.4, "Zn(C2H5)*": 2.5, "ZnCl*": 2.4}}}, "optB88-vdW": {"outcomes": {"50 to 125 °C": "no growth of Rh, with solid C favoured", "150 to 200 °C": "self-limited growth, with solid C favoured", "225 °C": "self-limited growth", "250 to 300 °C": "self-limited growth, with solid C favoured", "325 to 650 °C": "unlimited growth, with solid C favoured"}, "°C": [100, 150, 200, 250, 300, 350, 400], "Rh in a cycle": [0.0079, 0.23, 14, 13, 11, 7.0, 29], "Rh from the precursor alone": [0, 0, 0.0075, 0.18, 1.3, 8.2, 54], "still_changing_in_the_last_cycle": "75 °C", "at_125_°C_where_the_cycles_give_no_growth": {"left_on_each_nm2": {"Zn*": 16, "CH3C*": 7.9, "Zn(C2H5)*": 4.1, "ZnCl*": 0.19}, "most_limiting_step": "CH2CH* → C2H2* + H*, in the dose and purge of Zn(C2H5)2. Its barrier on the bare face is 0.27 eV. Made ten times faster both ways, it raises the growth a few cycles later from 0.035 to 0.089, the most of 22 tried that pile up no residue. Over the last 20 of 200 more cycles the mean growth is 0.089 with that haste, and 0.035 without."}}, "RPBE": {"outcomes": {"50 to 175 °C": "self-limited growth, with solid C favoured", "200 to 650 °C": "unlimited growth, with solid C favoured"}, "°C": [100, 150, 200, 250, 300, 350, 400], "Rh in a cycle": [0.67, 12, 8.0, 4.7, 32, 180, 690], "Rh from the precursor alone": [0.0055, 0.41, 2.0, 5.4, 40, 230, 960], "still_changing_in_the_last_cycle": "50 to 75 °C"}, "rev-vdW-DF2, if every adsorbate crowds every other": {"50 to 200 °C": "no growth of Rh", "225 to 275 °C": "unlimited growth", "300 to 650 °C": "unlimited growth, with solid C favoured"}, "rev-vdW-DF2, if a metal atom can join or leave the film with one halogen, as at a kink": {"50 to 100 °C": "no growth of Rh, with solid C favoured", "125 to 175 °C": "self-limited growth, with solid C favoured", "200 to 225 °C": "self-limited growth", "250 to 275 °C": "self-limited growth, with solid C favoured", "300 to 650 °C": "unlimited growth, with solid C favoured"}}, "one_simulated_cycle": {"about": "Cycle 3 of rev-vdW-DF2's simulation at 225 °C, on each nm². Only the largest amounts are given.", "doses": [{"dose": "RhCl3", "gases_given_off_less_taken_up": {"ZnCl2(g)": 14, "C2H2(g)": 7.4, "[RhCl3]2(g)": -7.1, "H2(g)": 2.2, "Zn(C2H5)Cl(g)": 0.9, "RhCl3(g)": 0.13, "HCl(g)": 0.061}, "left_after_its_purge": {"RhCl3*": 3.1, "ZnCl2*": 2.4, "Cl*": 0.26}}, {"dose": "Zn(C2H5)2", "gases_given_off_less_taken_up": {"C2H4(g)": 2300, "Zn(C2H5)2(g)": -1900, "Zn(g)": 1800, "C2H6(g)": 1300, "H2(g)": 620, "C2H2(g)": 96, "Zn(C2H5)Cl(g)": 11}, "left_after_its_purge": {"Zn*": 16, "CH3C*": 5.7, "CHC*": 1.2, "Zn(C2H5)*": 0.91, "CH*": 0.78, "CH2C*": 0.059}}]}, "simulated_window_up_to_400_°C": {"rev-vdW-DF2": "200 to 225 °C", "r²SCAN+rVV10": "none", "optB88-vdW": "225 °C", "RPBE": "none", "agreement": "The functionals disagree on whether there is one.", "rev-vdW-DF2, if every adsorbate crowds every other": "none", "rev-vdW-DF2, if a metal atom can join or leave the film with one halogen, as at a kink": "200 to 225 °C", "solids_within_a_cycle": "At 225 °C rev-vdW-DF2 favours solid C after Zn(C2H5)2, by 1.15 eV an atom. The model keeps such atoms on top, for another dose to remove, so a real film may be less pure, or that solid.", "self-limited growth, without the window's other conditions": {"rev-vdW-DF2": "125 to 300 °C", "r²SCAN+rVV10": "none", "optB88-vdW": "150 to 300 °C", "RPBE": "50 to 175 °C"}}}